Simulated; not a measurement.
{"material": "amorphous Ti₀.₉Hf₀.₁O₂ on GaN", "family": "amorphous insulators on GaN and silicon carbide", "design": {"channel": "GaN", "host": "Ti", "guest": "Hf", "share": 0.1, "nitrogen": 0}, "what": "one periodic stack of amorphous Ti₀.₉Hf₀.₁O₂ and GaN(0001), with two interfaces", "formula": "Ga120Hf4Ti33H18N120O83", "method": "Quenched from the melt with the learned potential PET-MAD, and partly relaxed in r²SCAN with the channel's inner planes held. The barriers use this stack's line-up, HSE06 edges for the channel, and dielectric-dependent PBE0 edges for the vibrating glass. The channel is two mirrored halves, whose backs are capped with hydrogen and face each other across a gap.", "check_against_measurements": {"summary": "Barriers for holes were compared with 18 photoemission values from three groups, mostly of simple oxides on GaN. A change of insulator within one group's values was 0.63 eV off, against 1.03 eV for predicting no change, but among the metal oxides alone it was hardly better than predicting no change. Barriers for electrons failed the same check (1.6 eV off, no better than no change), and oxynitrides, the interface's own dipole and the other properties are unchecked.", "properties": {"barrier for holes": {"bar": "missed, with an error in a change of 0.63 eV, where 0.5 was allowed and predicting no change gives 1.03", "least_change_taken_as_resolved": "0.65 eV"}}, "failed": {"barrier for electrons": "an error in a change of 1.63 eV, against a bar of 0.50 and 1.60 for predicting no change"}}, "known_limit": "Against 12 measured cases on GaN and SiC, ten of this method's conduction edges were within about 0.8 eV, as often high as low. MgO's was about 3 eV too low, and that of an oxide of Al and Ti 1.5 eV too high. So a change in the barrier for electrons between insulators was no better than predicting none.", "caveats": ["By our own rule, a cell is partly crystallised if its cations' strongest Bragg peak is over half a perfect crystal's. Glassy ones have 0.15 to 0.4 of it, and some lie between.", "The hybrid's gaps of these glasses can miss those of real films by about 2 eV either way. Silica's is 9.9 eV against a measured 8.9 (Afanas'ev and Stesmans, 2000), and MgO's barriers on GaN are 2.3 eV for holes and 0.1 for electrons, against a measured 1.2 and 2.8 (Supardan and colleagues, 2019)."], "against_photoemission": "This very pair wasn't compared. In the check's TiO₂ on GaN, the insulator's conduction edge over the channel's valence edge is 0.53 eV above one group's measured value, and the barrier for holes is 0.34 eV above one group's measured value. This design may miss by another amount.", "quench_ps": 13.8, "partly_crystallised": false, "strongest_bragg_peak_of_the_cations": 0.222, "barriers_ev": {"electrons": 0.491, "holes": 1.025}, "r2scan_gap_at_one_k_point_ev": 2.281, "largest_force_left_ev_angstrom": 0.059, "structure_from_learned_potential": {"lattice_angstrom": [[9.567, 5.524, 0.0], [-9.567, 5.524, 0.0], [0.0, 0.0, 45.835]], "sites_fractional": [["Ga", 0.0015, 0.5056, 0.6094], ["Ga", 0.1716, 0.8392, 0.6135], ["Ga", 0.0009, 0.0065, 0.6117], ["Ga", 0.1661, 0.3399, 0.6098], ["Ga", 0.3365, 0.6727, 0.6126], ["Ga", 0.3378, 0.1752, 0.6115], ["Ga", 0.5005, 0.5041, 0.6115], ["Ga", 0.6672, 0.8355, 0.6108], ["Ga", 0.5056, 0.0101, 0.6124], ["Ga", 0.6711, 0.3371, 0.6134], ["Ga", 0.8304, 0.6693, 0.6142], ["Ga", 0.8381, 0.1747, 0.6115], ["N", 0.1698, 0.6728, 0.598], ["N", 0.3368, 0.007, 0.5984], ["N", 0.1676, 0.1718, 0.5973], ["N", 0.3346, 0.5058, 0.598], ["N", 0.5033, 0.8407, 0.5982], ["N", 0.5069, 0.3406, 0.5983], ["N", 0.668, 0.6706, 0.5974], ["N", 0.8337, 0.0046, 0.598], ["N", 0.6707, 0.1717, 0.5978], ["N", 0.8334, 0.5059, 0.5986], ["N", 0.0012, 0.8366, 0.6005], ["N", 0.9998, 0.3378, 0.5962], ["Ga", 0.1677, 0.668, 0.5555], ["Ga", 0.3338, 0.0007, 0.5559], ["Ga", 0.1668, 0.167, 0.5552], ["Ga", 0.3338, 0.5012, 0.5554], ["Ga", 0.5005, 0.8345, 0.5557], ["Ga", 0.5014, 0.3344, 0.5558], ["Ga", 0.6672, 0.6671, 0.5554], ["Ga", 0.8334, 0.0007, 0.5554], ["Ga", 0.6671, 0.1671, 0.5555], ["Ga", 0.8324, 0.5007, 0.5559], ["Ga", 0.0001, 0.8332, 0.5566], ["Ga", 0.9996, 0.3332, 0.5545], ["N", 0.0, 0.5, 0.5415], ["N", 0.1667, 0.8333, 0.5415], ["N", 0.0, 0.0, 0.5415], ["N", 0.1667, 0.3333, 0.5415], ["N", 0.3333, 0.6667, 0.5415], ["N", 0.3333, 0.1667, 0.5415], ["N", 0.5, 0.5, 0.5415], ["N", 0.6667, 0.8333, 0.5415], ["N", 0.5, 0.0, 0.5415], ["N", 0.6667, 0.3333, 0.5415], ["N", 0.8333, 0.6667, 0.5415], ["N", 0.8333, 0.1667, 0.5415], ["Ga", 0.0, 0.5, 0.4988], ["Ga", 0.1667, 0.8333, 0.4988], ["Ga", 0.0, 0.0, 0.4988], ["Ga", 0.1667, 0.3333, 0.4988], ["Ga", 0.3333, 0.6667, 0.4988], ["Ga", 0.3333, 0.1667, 0.4988], ["Ga", 0.5, 0.5, 0.4988], ["Ga", 0.6667, 0.8333, 0.4988], ["Ga", 0.5, 0.0, 0.4988], ["Ga", 0.6667, 0.3333, 0.4988], ["Ga", 0.8333, 0.6667, 0.4988], ["Ga", 0.8333, 0.1667, 0.4988], ["N", 0.1667, 0.6667, 0.4849], ["N", 0.3333, 1.0, 0.4849], ["N", 0.1667, 0.1667, 0.4849], ["N", 0.3333, 0.5, 0.4849], ["N", 0.5, 0.8333, 0.4849], ["N", 0.5, 0.3333, 0.4849], ["N", 0.6667, 0.6667, 0.4849], ["N", 0.8333, 1.0, 0.4849], ["N", 0.6667, 0.1667, 0.4849], ["N", 0.8333, 0.5, 0.4849], ["N", 0.0, 0.8333, 0.4849], ["N", 1.0, 0.3333, 0.4849], ["Ga", 0.1667, 0.6667, 0.4422], ["Ga", 0.3333, 1.0, 0.4422], ["Ga", 0.1667, 0.1667, 0.4422], ["Ga", 0.3333, 0.5, 0.4422], ["Ga", 0.5, 0.8333, 0.4422], ["Ga", 0.5, 0.3333, 0.4422], ["Ga", 0.6667, 0.6667, 0.4422], ["Ga", 0.8333, 1.0, 0.4422], ["Ga", 0.6667, 0.1667, 0.4422], ["Ga", 0.8333, 0.5, 0.4422], ["Ga", 0.0, 0.8333, 0.4422], ["Ga", 1.0, 0.3333, 0.4422], ["N", 0.0, 0.5, 0.4282], ["N", 0.1667, 0.8333, 0.4282], ["N", 0.0, 0.0, 0.4282], ["N", 0.1667, 0.3333, 0.4282], ["N", 0.3333, 0.6667, 0.4282], ["N", 0.3333, 0.1667, 0.4282], ["N", 0.5, 0.5, 0.4282], ["N", 0.6667, 0.8333, 0.4282], ["N", 0.5, 0.0, 0.4282], ["N", 0.6667, 0.3333, 0.4282], ["N", 0.8333, 0.6667, 0.4282], ["N", 0.8333, 0.1667, 0.4282], ["Ga", 0.0, 0.5, 0.3855], ["Ga", 0.1667, 0.8333, 0.3855], ["Ga", 0.0, 0.0, 0.3855], ["Ga", 0.1667, 0.3333, 0.3855], ["Ga", 0.3333, 0.6667, 0.3855], ["Ga", 0.3333, 0.1667, 0.3855], ["Ga", 0.5, 0.5, 0.3855], ["Ga", 0.6667, 0.8333, 0.3855], ["Ga", 0.5, 0.0, 0.3855], ["Ga", 0.6667, 0.3333, 0.3855], ["Ga", 0.8333, 0.6667, 0.3855], ["Ga", 0.8333, 0.1667, 0.3855], ["N", 0.1667, 0.6667, 0.3715], ["N", 0.3333, 1.0, 0.3715], ["N", 0.1667, 0.1667, 0.3715], ["N", 0.3333, 0.5, 0.3715], ["N", 0.5, 0.8333, 0.3715], ["N", 0.5, 0.3333, 0.3715], ["N", 0.6667, 0.6667, 0.3715], ["N", 0.8333, 1.0, 0.3715], ["N", 0.6667, 0.1667, 0.3715], ["N", 0.8333, 0.5, 0.3715], ["N", 0.0, 0.8333, 0.3715], ["N", 1.0, 0.3333, 0.3715], ["H", 0.3333, 1.0, 0.3493], ["H", 0.1667, 0.1667, 0.3493], ["H", 0.3333, 0.5, 0.3493], ["H", 0.5, 0.8333, 0.3493], ["H", 0.6667, 0.6667, 0.3493], ["H", 0.6667, 0.1667, 0.3493], ["H", 0.8333, 0.5, 0.3493], ["H", 0.0, 0.8333, 0.3493], ["H", 1.0, 0.3333, 0.3493], ["Ga", 0.9993, 0.4967, 0.9992], ["Ga", 0.1551, 0.822, 0.9975], ["Ga", 0.0031, 0.002, 0.9987], ["Ga", 0.1649, 0.3345, 0.0004], ["Ga", 0.3347, 0.6671, 0.0014], ["Ga", 0.3312, 0.1668, 0.9998], ["Ga", 0.498, 0.4997, 0.0039], ["Ga", 0.6639, 0.8363, 0.0009], ["Ga", 0.4978, 0.0062, 0.0007], ["Ga", 0.6658, 0.334, 0.9981], ["Ga", 0.8306, 0.674, 0.0003], ["Ga", 0.8318, 0.1671, 0.9999], ["N", 0.1647, 0.6638, 0.0134], ["N", 0.3228, 0.994, 0.0123], ["N", 0.1666, 0.1673, 0.0139], ["N", 0.3325, 0.5016, 0.0164], ["N", 0.4975, 0.8386, 0.0145], ["N", 0.4989, 0.3311, 0.0142], ["N", 0.6651, 0.6712, 0.0153], ["N", 0.836, 0.0016, 0.0132], ["N", 0.6643, 0.1708, 0.015], ["N", 0.8326, 0.5034, 0.0118], ["N", 0.9986, 0.8341, 0.0142], ["N", 0.9982, 0.3334, 0.0147], ["Ga", 0.1663, 0.6664, 0.0562], ["Ga", 0.3313, 0.9985, 0.0558], ["Ga", 0.1666, 0.1667, 0.0563], ["Ga", 0.3328, 0.5001, 0.0577], ["Ga", 0.4997, 0.8341, 0.0568], ["Ga", 0.5002, 0.3322, 0.0567], ["Ga", 0.6673, 0.668, 0.0573], ["Ga", 0.8346, 0.0007, 0.0561], ["Ga", 0.6665, 0.1675, 0.0568], ["Ga", 0.8332, 0.5001, 0.0556], ["Ga", 0.0004, 0.8339, 0.0564], ["Ga", 0.0, 0.3334, 0.0567], ["N", 0.0, 0.5, 0.0706], ["N", 0.1667, 0.8333, 0.0706], ["N", 0.0, 0.0, 0.0706], ["N", 0.1667, 0.3333, 0.0706], ["N", 0.3333, 0.6667, 0.0706], ["N", 0.3333, 0.1667, 0.0706], ["N", 0.5, 0.5, 0.0706], ["N", 0.6667, 0.8333, 0.0706], ["N", 0.5, 0.0, 0.0706], ["N", 0.6667, 0.3333, 0.0706], ["N", 0.8333, 0.6667, 0.0706], ["N", 0.8333, 0.1667, 0.0706], ["Ga", 0.0, 0.5, 0.1133], ["Ga", 0.1667, 0.8333, 0.1133], ["Ga", 0.0, 0.0, 0.1133], ["Ga", 0.1667, 0.3333, 0.1133], ["Ga", 0.3333, 0.6667, 0.1133], ["Ga", 0.3333, 0.1667, 0.1133], ["Ga", 0.5, 0.5, 0.1133], ["Ga", 0.6667, 0.8333, 0.1133], ["Ga", 0.5, 0.0, 0.1133], ["Ga", 0.6667, 0.3333, 0.1133], ["Ga", 0.8333, 0.6667, 0.1133], ["Ga", 0.8333, 0.1667, 0.1133], ["N", 0.1667, 0.6667, 0.1273], ["N", 0.3333, 1.0, 0.1273], ["N", 0.1667, 0.1667, 0.1273], ["N", 0.3333, 0.5, 0.1273], ["N", 0.5, 0.8333, 0.1273], ["N", 0.5, 0.3333, 0.1273], ["N", 0.6667, 0.6667, 0.1273], ["N", 0.8333, 1.0, 0.1273], ["N", 0.6667, 0.1667, 0.1273], ["N", 0.8333, 0.5, 0.1273], ["N", 0.0, 0.8333, 0.1273], ["N", 1.0, 0.3333, 0.1273], ["Ga", 0.1667, 0.6667, 0.17], ["Ga", 0.3333, 1.0, 0.17], ["Ga", 0.1667, 0.1667, 0.17], ["Ga", 0.3333, 0.5, 0.17], ["Ga", 0.5, 0.8333, 0.17], ["Ga", 0.5, 0.3333, 0.17], ["Ga", 0.6667, 0.6667, 0.17], ["Ga", 0.8333, 1.0, 0.17], ["Ga", 0.6667, 0.1667, 0.17], ["Ga", 0.8333, 0.5, 0.17], ["Ga", 0.0, 0.8333, 0.17], ["Ga", 1.0, 0.3333, 0.17], ["N", 0.0, 0.5, 0.184], ["N", 0.1667, 0.8333, 0.184], ["N", 0.0, 0.0, 0.184], ["N", 0.1667, 0.3333, 0.184], ["N", 0.3333, 0.6667, 0.184], ["N", 0.3333, 0.1667, 0.184], ["N", 0.5, 0.5, 0.184], ["N", 0.6667, 0.8333, 0.184], ["N", 0.5, 0.0, 0.184], ["N", 0.6667, 0.3333, 0.184], ["N", 0.8333, 0.6667, 0.184], ["N", 0.8333, 0.1667, 0.184], ["Ga", 0.0, 0.5, 0.2267], ["Ga", 0.1667, 0.8333, 0.2267], ["Ga", 0.0, 0.0, 0.2267], ["Ga", 0.1667, 0.3333, 0.2267], ["Ga", 0.3333, 0.6667, 0.2267], ["Ga", 0.3333, 0.1667, 0.2267], ["Ga", 0.5, 0.5, 0.2267], ["Ga", 0.6667, 0.8333, 0.2267], ["Ga", 0.5, 0.0, 0.2267], ["Ga", 0.6667, 0.3333, 0.2267], ["Ga", 0.8333, 0.6667, 0.2267], ["Ga", 0.8333, 0.1667, 0.2267], ["N", 0.1667, 0.6667, 0.2406], ["N", 0.3333, 1.0, 0.2406], ["N", 0.1667, 0.1667, 0.2406], ["N", 0.3333, 0.5, 0.2406], ["N", 0.5, 0.8333, 0.2406], ["N", 0.5, 0.3333, 0.2406], ["N", 0.6667, 0.6667, 0.2406], ["N", 0.8333, 1.0, 0.2406], ["N", 0.6667, 0.1667, 0.2406], ["N", 0.8333, 0.5, 0.2406], ["N", 0.0, 0.8333, 0.2406], ["N", 1.0, 0.3333, 0.2406], ["H", 0.3333, 1.0, 0.2629], ["H", 0.1667, 0.1667, 0.2629], ["H", 0.3333, 0.5, 0.2629], ["H", 0.5, 0.8333, 0.2629], ["H", 0.6667, 0.6667, 0.2629], ["H", 0.6667, 0.1667, 0.2629], ["H", 0.8333, 0.5, 0.2629], ["H", 0.0, 0.8333, 0.2629], ["H", 1.0, 0.3333, 0.2629], ["O", 0.7644, 0.2891, 0.7897], ["O", 0.6897, 0.481, 0.8181], ["O", 0.6025, 0.5842, 0.8637], ["O", 0.7921, 0.6569, 0.654], ["O", 0.1966, 0.5531, 0.8153], ["O", 0.0233, 0.2046, 0.9086], ["O", 0.5006, 0.0399, 0.9601], ["O", 0.0088, 0.2, 0.9639], ["O", 0.7667, 0.1738, 0.9624], ["Ti", 0.4136, 0.167, 0.8415], ["Ti", 0.3242, 0.846, 0.8991], ["O", 0.5121, 0.0234, 0.6539], ["O", 0.2638, 0.0052, 0.8541], ["O", 0.5958, 0.2173, 0.8463], ["O", 0.2996, 0.3913, 0.9132], ["Hf", 0.6785, 0.5284, 0.9347], ["O", 0.0198, 0.0437, 0.8587], ["Ti", 0.7898, 0.141, 0.7821], ["Ti", 0.1687, 0.6748, 0.7936], ["O", 0.594, 0.2359, 0.7101], ["O", 0.3011, 0.257, 0.7504], ["O", 0.4458, 0.4965, 0.8076], ["Hf", 0.5143, 0.7381, 0.876], ["Ti", 0.4378, 0.4293, 0.8858], ["Ti", 0.0591, 0.1415, 0.8229], ["O", 0.3549, 0.5347, 0.865], ["O", 0.3337, 0.5006, 0.7399], ["O", 0.0729, 0.8102, 0.73], ["O", 0.3729, 0.8081, 0.8657], ["Ti", 0.3915, 0.5357, 0.9434], ["O", 0.4887, 0.8398, 0.9136], ["Ti", 0.3871, 0.3242, 0.784], ["O", 0.3279, 0.8232, 0.7091], ["O", 0.065, 0.998, 0.8032], ["Ti", 0.5202, 0.8219, 0.796], ["O", 0.2092, 0.8511, 0.6529], ["O", 0.5557, 0.4515, 0.7594], ["O", 0.9979, 0.4541, 0.9594], ["Ti", 0.0201, 0.3782, 0.6733], ["O", 0.9114, 0.1303, 0.8061], ["O", 0.2119, 0.2913, 0.8017], ["O", 0.7957, 0.7617, 0.8153], ["Ti", 0.1477, 0.2834, 0.7421], ["O", 0.6817, 0.3066, 0.6526], ["O", 0.8815, 0.6082, 0.9191], ["Ti", 0.6369, 0.3994, 0.7285], ["O", 0.113, 0.6032, 0.7564], ["O", 0.5335, 0.5257, 0.964], ["O", 0.9028, 0.4149, 0.8459], ["Ti", 0.4768, 0.1838, 0.9346], ["O", 0.3531, 0.6526, 0.9618], ["Hf", 0.1649, 0.2006, 0.9374], ["O", 0.6566, 0.8761, 0.9622], ["O", 0.648, 0.3531, 0.9571], ["Ti", 0.6733, 0.188, 0.6797], ["O", 0.0551, 0.9869, 0.9595], ["Ti", 0.8704, 0.0235, 0.8869], ["Ti", 0.6467, 0.6485, 0.6729], ["Ti", 0.6173, 0.9799, 0.9401], ["O", 0.1688, 0.0552, 0.701], ["O", 0.2365, 0.1308, 0.9044], ["O", 0.5382, 0.6078, 0.9129], ["O", 0.8185, 0.4724, 0.7381], ["Ti", 0.806, 0.9999, 0.6718], ["O", 0.5383, 0.745, 0.8291], ["Ti", 0.9443, 0.8234, 0.7927], ["O", 0.9986, 0.0424, 0.6516], ["O", 0.846, 0.1547, 0.8636], ["O", 0.0879, 0.7483, 0.9592], ["O", 0.0411, 0.7301, 0.8005], ["Ti", 0.1573, 0.7125, 0.7227], ["O", 0.1401, 0.8488, 0.9048], ["Ti", 0.0303, 0.9547, 0.7248], ["O", 0.58, 0.7473, 0.7646], ["O", 0.6, 0.5093, 0.7054], ["O", 0.0798, 0.5367, 0.7034], ["O", 0.2025, 0.6575, 0.9125], ["O", 0.3488, 0.8069, 0.7888], ["O", 0.1452, 0.3435, 0.6501], ["O", 0.9515, 0.3969, 0.9069], ["Ti", 0.359, 0.8568, 0.6691], ["O", 0.2608, 0.3714, 0.9648], ["Hf", 0.1739, 0.1869, 0.6711], ["O", 0.4373, 0.0522, 0.9082], ["Ti", 0.741, 0.3528, 0.8253], ["O", 0.7155, 0.8747, 0.8759], ["O", 0.4092, 0.1925, 0.8022], ["Ti", 0.2729, 0.4555, 0.8295], ["O", 0.851, 0.1811, 0.653], ["Ti", 0.9154, 0.2496, 0.937], ["O", 0.7706, 0.0764, 0.916], ["O", 0.8715, 0.9331, 0.7036], ["Ti", 0.7365, 0.8745, 0.7369], ["Ti", 0.9696, 0.3275, 0.8694], ["O", 0.9499, 0.9138, 0.9066], ["O", 0.122, 0.2921, 0.7031], ["Ti", 0.628, 0.6048, 0.8256], ["Ti", 0.1327, 0.9868, 0.8822], ["O", 0.6847, 0.0211, 0.6925], ["O", 0.6311, 0.0043, 0.7996], ["O", 0.5361, 0.3581, 0.9094], ["O", 0.9982, 0.4837, 0.649], ["O", 0.1122, 0.3176, 0.8483], ["O", 0.0449, 0.0973, 0.7474], ["O", 0.3577, 0.713, 0.6518], ["O", 0.8616, 0.832, 0.7557], ["O", 0.3335, 0.2134, 0.6498], ["O", 0.7515, 0.0343, 0.7487], ["O", 0.6919, 0.8377, 0.6518], ["Ti", 0.9511, 0.4215, 0.7329], ["Ti", 0.9874, 0.8209, 0.9369], ["O", 0.8638, 0.3027, 0.7009], ["O", 0.3821, 0.3042, 0.8554], ["O", 0.6085, 0.7323, 0.7103], ["O", 0.5049, 0.5421, 0.6508], ["Ti", 0.5113, 0.5818, 0.7386], ["Ti", 0.032, 0.5757, 0.9281], ["O", 0.8172, 0.709, 0.9602], ["O", 0.9963, 0.3148, 0.7557], ["O", 0.3391, 0.1743, 0.9582]]}, "structure_after_r2scan": {"lattice_angstrom": [[9.567, 5.524, 0.0], [-9.567, 5.524, 0.0], [0.0, 0.0, 45.835]], "sites_fractional": [["Ga", 0.0012, 0.5011, 0.6097], ["Ga", 0.1715, 0.8355, 0.6132], ["Ga", 0.0002, 0.0023, 0.6113], ["Ga", 0.1662, 0.3356, 0.6103], ["Ga", 0.3362, 0.6695, 0.6122], ["Ga", 0.3378, 0.1712, 0.6116], ["Ga", 0.5009, 0.5006, 0.6118], ["Ga", 0.6665, 0.8309, 0.6108], ["Ga", 0.505, 0.006, 0.6121], ["Ga", 0.671, 0.3329, 0.6137], ["Ga", 0.8309, 0.6656, 0.614], ["Ga", 0.837, 0.1694, 0.6113], ["N", 0.1689, 0.6686, 0.598], ["N", 0.3367, 0.0033, 0.5983], ["N", 0.1677, 0.1683, 0.5974], ["N", 0.3346, 0.5022, 0.5983], ["N", 0.5031, 0.8373, 0.5981], ["N", 0.5068, 0.3369, 0.5986], ["N", 0.6678, 0.6666, 0.5974], ["N", 0.8329, 0.0002, 0.5978], ["N", 0.6706, 0.1683, 0.5977], ["N", 0.8334, 0.502, 0.5988], ["N", 0.0013, 0.8331, 0.6002], ["N", 0.0001, 0.3336, 0.5965], ["Ga", 0.1674, 0.6674, 0.5555], ["Ga", 0.3338, 0.0005, 0.5558], ["Ga", 0.1669, 0.1668, 0.5552], ["Ga", 0.3338, 0.5007, 0.5555], ["Ga", 0.5006, 0.8343, 0.5556], ["Ga", 0.5015, 0.334, 0.5559], ["Ga", 0.6671, 0.6666, 0.5554], ["Ga", 0.8331, 0.0002, 0.5553], ["Ga", 0.667, 0.1669, 0.5555], ["Ga", 0.8324, 0.5002, 0.5559], ["Ga", 0.0, 0.8327, 0.5564], ["Ga", 0.9998, 0.3329, 0.5546], ["N", 0.0, 0.5, 0.5415], ["N", 0.1667, 0.8333, 0.5415], ["N", 0.0, 0.0, 0.5415], ["N", 0.1667, 0.3333, 0.5415], ["N", 0.3333, 0.6667, 0.5415], ["N", 0.3333, 0.1667, 0.5415], ["N", 0.5, 0.5, 0.5415], ["N", 0.6667, 0.8333, 0.5415], ["N", 0.5, 0.0, 0.5415], ["N", 0.6667, 0.3333, 0.5415], ["N", 0.8333, 0.6667, 0.5415], ["N", 0.8333, 0.1667, 0.5415], ["Ga", 0.0, 0.5, 0.4988], ["Ga", 0.1667, 0.8333, 0.4988], ["Ga", 0.0, 0.0, 0.4988], ["Ga", 0.1667, 0.3333, 0.4988], ["Ga", 0.3333, 0.6667, 0.4988], ["Ga", 0.3333, 0.1667, 0.4988], ["Ga", 0.5, 0.5, 0.4988], ["Ga", 0.6667, 0.8333, 0.4988], ["Ga", 0.5, 0.0, 0.4988], ["Ga", 0.6667, 0.3333, 0.4988], ["Ga", 0.8333, 0.6667, 0.4988], ["Ga", 0.8333, 0.1667, 0.4988], ["N", 0.1667, 0.6667, 0.4849], ["N", 0.3333, 1.0, 0.4849], ["N", 0.1667, 0.1667, 0.4849], ["N", 0.3333, 0.5, 0.4849], ["N", 0.5, 0.8333, 0.4849], ["N", 0.5, 0.3333, 0.4849], ["N", 0.6667, 0.6667, 0.4849], ["N", 0.8333, 1.0, 0.4849], ["N", 0.6667, 0.1667, 0.4849], ["N", 0.8333, 0.5, 0.4849], ["N", 0.0, 0.8333, 0.4849], ["N", 1.0, 0.3333, 0.4849], ["Ga", 0.1667, 0.6667, 0.4422], ["Ga", 0.3333, 1.0, 0.4422], ["Ga", 0.1667, 0.1667, 0.4422], ["Ga", 0.3333, 0.5, 0.4422], ["Ga", 0.5, 0.8333, 0.4422], ["Ga", 0.5, 0.3333, 0.4422], ["Ga", 0.6667, 0.6667, 0.4422], ["Ga", 0.8333, 1.0, 0.4422], ["Ga", 0.6667, 0.1667, 0.4422], ["Ga", 0.8333, 0.5, 0.4422], ["Ga", 0.0, 0.8333, 0.4422], ["Ga", 1.0, 0.3333, 0.4422], ["N", 0.0, 0.5, 0.4282], ["N", 0.1667, 0.8333, 0.4282], ["N", 0.0, 0.0, 0.4282], ["N", 0.1667, 0.3333, 0.4282], ["N", 0.3333, 0.6667, 0.4282], ["N", 0.3333, 0.1667, 0.4282], ["N", 0.5, 0.5, 0.4282], ["N", 0.6667, 0.8333, 0.4282], ["N", 0.5, 0.0, 0.4282], ["N", 0.6667, 0.3333, 0.4282], ["N", 0.8333, 0.6667, 0.4282], ["N", 0.8333, 0.1667, 0.4282], ["Ga", 0.0, 0.5, 0.3855], ["Ga", 0.1667, 0.8333, 0.3855], ["Ga", 0.0, 0.0, 0.3855], ["Ga", 0.1667, 0.3333, 0.3855], ["Ga", 0.3333, 0.6667, 0.3855], ["Ga", 0.3333, 0.1667, 0.3855], ["Ga", 0.5, 0.5, 0.3855], ["Ga", 0.6667, 0.8333, 0.3855], ["Ga", 0.5, 0.0, 0.3855], ["Ga", 0.6667, 0.3333, 0.3855], ["Ga", 0.8333, 0.6667, 0.3855], ["Ga", 0.8333, 0.1667, 0.3855], ["N", 0.1667, 0.6667, 0.3715], ["N", 0.3333, 1.0, 0.3715], ["N", 0.1667, 0.1667, 0.3715], ["N", 0.3333, 0.5, 0.3715], ["N", 0.5, 0.8333, 0.3715], ["N", 0.5, 0.3333, 0.3715], ["N", 0.6667, 0.6667, 0.3715], ["N", 0.8333, 1.0, 0.3715], ["N", 0.6667, 0.1667, 0.3715], ["N", 0.8333, 0.5, 0.3715], ["N", 0.0, 0.8333, 0.3715], ["N", 1.0, 0.3333, 0.3715], ["H", 0.3333, 1.0, 0.3493], ["H", 0.1667, 0.1667, 0.3493], ["H", 0.3333, 0.5, 0.3493], ["H", 0.5, 0.8333, 0.3493], ["H", 0.6667, 0.6667, 0.3493], ["H", 0.6667, 0.1667, 0.3493], ["H", 0.8333, 0.5, 0.3493], ["H", 0.0, 0.8333, 0.3493], ["H", 1.0, 0.3333, 0.3493], ["Ga", 0.9998, 0.4961, 0.9992], ["Ga", 0.1591, 0.8241, 0.9991], ["Ga", 0.0019, 0.9973, 0.9982], ["Ga", 0.166, 0.331, 0.0005], ["Ga", 0.3343, 0.663, 0.0009], ["Ga", 0.3317, 0.1643, 0.9999], ["Ga", 0.4986, 0.4972, 0.0036], ["Ga", 0.6636, 0.8323, 0.0014], ["Ga", 0.4978, 0.0022, 0.0007], ["Ga", 0.6653, 0.3312, 0.9987], ["Ga", 0.8308, 0.6696, 0.0008], ["Ga", 0.8303, 0.1636, 0.9994], ["N", 0.1658, 0.6619, 0.0135], ["N", 0.326, 0.9941, 0.013], ["N", 0.1656, 0.1631, 0.0137], ["N", 0.3329, 0.4984, 0.0161], ["N", 0.497, 0.8348, 0.0144], ["N", 0.4988, 0.3287, 0.0142], ["N", 0.6652, 0.6677, 0.0153], ["N", 0.8353, 0.9989, 0.013], ["N", 0.6649, 0.1679, 0.0146], ["N", 0.8326, 0.5, 0.0123], ["N", 0.9983, 0.8314, 0.0145], ["N", 0.998, 0.3302, 0.0139], ["Ga", 0.1665, 0.666, 0.0563], ["Ga", 0.3319, 0.9989, 0.0561], ["Ga", 0.1664, 0.166, 0.0563], ["Ga", 0.3328, 0.4999, 0.0576], ["Ga", 0.4993, 0.8336, 0.0568], ["Ga", 0.5, 0.332, 0.0568], ["Ga", 0.6671, 0.6674, 0.0574], ["Ga", 0.8346, 0.0005, 0.056], ["Ga", 0.6666, 0.1673, 0.0567], ["Ga", 0.8332, 0.4998, 0.0558], ["Ga", 0.0001, 0.8337, 0.0566], ["Ga", 0.9998, 0.333, 0.0564], ["N", 0.0, 0.5, 0.0706], ["N", 0.1667, 0.8333, 0.0706], ["N", 0.0, 0.0, 0.0706], ["N", 0.1667, 0.3333, 0.0706], ["N", 0.3333, 0.6667, 0.0706], ["N", 0.3333, 0.1667, 0.0706], ["N", 0.5, 0.5, 0.0706], ["N", 0.6667, 0.8333, 0.0706], ["N", 0.5, 0.0, 0.0706], ["N", 0.6667, 0.3333, 0.0706], ["N", 0.8333, 0.6667, 0.0706], ["N", 0.8333, 0.1667, 0.0706], ["Ga", 0.0, 0.5, 0.1133], ["Ga", 0.1667, 0.8333, 0.1133], ["Ga", 0.0, 0.0, 0.1133], ["Ga", 0.1667, 0.3333, 0.1133], ["Ga", 0.3333, 0.6667, 0.1133], ["Ga", 0.3333, 0.1667, 0.1133], ["Ga", 0.5, 0.5, 0.1133], ["Ga", 0.6667, 0.8333, 0.1133], ["Ga", 0.5, 0.0, 0.1133], ["Ga", 0.6667, 0.3333, 0.1133], ["Ga", 0.8333, 0.6667, 0.1133], ["Ga", 0.8333, 0.1667, 0.1133], ["N", 0.1667, 0.6667, 0.1273], ["N", 0.3333, 1.0, 0.1273], ["N", 0.1667, 0.1667, 0.1273], ["N", 0.3333, 0.5, 0.1273], ["N", 0.5, 0.8333, 0.1273], ["N", 0.5, 0.3333, 0.1273], ["N", 0.6667, 0.6667, 0.1273], ["N", 0.8333, 1.0, 0.1273], ["N", 0.6667, 0.1667, 0.1273], ["N", 0.8333, 0.5, 0.1273], ["N", 0.0, 0.8333, 0.1273], ["N", 1.0, 0.3333, 0.1273], ["Ga", 0.1667, 0.6667, 0.17], ["Ga", 0.3333, 1.0, 0.17], ["Ga", 0.1667, 0.1667, 0.17], ["Ga", 0.3333, 0.5, 0.17], ["Ga", 0.5, 0.8333, 0.17], ["Ga", 0.5, 0.3333, 0.17], ["Ga", 0.6667, 0.6667, 0.17], ["Ga", 0.8333, 1.0, 0.17], ["Ga", 0.6667, 0.1667, 0.17], ["Ga", 0.8333, 0.5, 0.17], ["Ga", 0.0, 0.8333, 0.17], ["Ga", 1.0, 0.3333, 0.17], ["N", 0.0, 0.5, 0.184], ["N", 0.1667, 0.8333, 0.184], ["N", 0.0, 0.0, 0.184], ["N", 0.1667, 0.3333, 0.184], ["N", 0.3333, 0.6667, 0.184], ["N", 0.3333, 0.1667, 0.184], ["N", 0.5, 0.5, 0.184], ["N", 0.6667, 0.8333, 0.184], ["N", 0.5, 0.0, 0.184], ["N", 0.6667, 0.3333, 0.184], ["N", 0.8333, 0.6667, 0.184], ["N", 0.8333, 0.1667, 0.184], ["Ga", 0.0, 0.5, 0.2267], ["Ga", 0.1667, 0.8333, 0.2267], ["Ga", 0.0, 0.0, 0.2267], ["Ga", 0.1667, 0.3333, 0.2267], ["Ga", 0.3333, 0.6667, 0.2267], ["Ga", 0.3333, 0.1667, 0.2267], ["Ga", 0.5, 0.5, 0.2267], ["Ga", 0.6667, 0.8333, 0.2267], ["Ga", 0.5, 0.0, 0.2267], ["Ga", 0.6667, 0.3333, 0.2267], ["Ga", 0.8333, 0.6667, 0.2267], ["Ga", 0.8333, 0.1667, 0.2267], ["N", 0.1667, 0.6667, 0.2406], ["N", 0.3333, 1.0, 0.2406], ["N", 0.1667, 0.1667, 0.2406], ["N", 0.3333, 0.5, 0.2406], ["N", 0.5, 0.8333, 0.2406], ["N", 0.5, 0.3333, 0.2406], ["N", 0.6667, 0.6667, 0.2406], ["N", 0.8333, 1.0, 0.2406], ["N", 0.6667, 0.1667, 0.2406], ["N", 0.8333, 0.5, 0.2406], ["N", 0.0, 0.8333, 0.2406], ["N", 1.0, 0.3333, 0.2406], ["H", 0.3333, 1.0, 0.2629], ["H", 0.1667, 0.1667, 0.2629], ["H", 0.3333, 0.5, 0.2629], ["H", 0.5, 0.8333, 0.2629], ["H", 0.6667, 0.6667, 0.2629], ["H", 0.6667, 0.1667, 0.2629], ["H", 0.8333, 0.5, 0.2629], ["H", 0.0, 0.8333, 0.2629], ["H", 1.0, 0.3333, 0.2629], ["O", 0.7623, 0.254, 0.7912], ["O", 0.6912, 0.4475, 0.8189], ["O", 0.5993, 0.5502, 0.8635], ["O", 0.7972, 0.652, 0.6539], ["O", 0.1908, 0.5131, 0.8133], ["O", 0.0193, 0.1796, 0.9062], ["O", 0.4958, 0.0202, 0.9601], ["O", 0.0082, 0.193, 0.962], ["O", 0.7593, 0.1485, 0.9612], ["Ti", 0.4161, 0.1385, 0.8414], ["Ti", 0.3183, 0.8174, 0.8984], ["O", 0.5131, 0.0152, 0.6534], ["O", 0.2657, 0.979, 0.8545], ["O", 0.5968, 0.1858, 0.8476], ["O", 0.2961, 0.369, 0.9129], ["Hf", 0.6755, 0.5106, 0.9348], ["O", 0.0156, 0.0082, 0.8573], ["Ti", 0.7824, 0.1045, 0.783], ["Ti", 0.1666, 0.6415, 0.7932], ["O", 0.5935, 0.2169, 0.7097], ["O", 0.2962, 0.2187, 0.7496], ["O", 0.4448, 0.4602, 0.8068], ["Hf", 0.5081, 0.7078, 0.8756], ["Ti", 0.4334, 0.4002, 0.8855], ["Ti", 0.058, 0.1025, 0.8213], ["O", 0.3506, 0.5031, 0.8635], ["O", 0.3326, 0.4657, 0.7402], ["O", 0.0627, 0.7766, 0.7288], ["O", 0.3658, 0.7756, 0.8652], ["Ti", 0.386, 0.5175, 0.943], ["O", 0.4837, 0.8154, 0.913], ["Ti", 0.3848, 0.2879, 0.783], ["O", 0.3259, 0.8067, 0.7084], ["O", 0.0621, 0.9577, 0.8017], ["Ti", 0.5168, 0.7887, 0.7963], ["O", 0.2099, 0.8434, 0.6526], ["O", 0.552, 0.419, 0.7581], ["O", 0.9956, 0.4581, 0.9595], ["Ti", 0.0166, 0.3629, 0.6726], ["O", 0.9105, 0.0925, 0.8047], ["O", 0.2099, 0.2553, 0.8001], ["O", 0.79, 0.7269, 0.8139], ["Ti", 0.144, 0.2493, 0.7426], ["O", 0.6825, 0.2982, 0.6526], ["O", 0.88, 0.5893, 0.9192], ["Ti", 0.6453, 0.3802, 0.7282], ["O", 0.119, 0.5777, 0.7554], ["O", 0.5326, 0.5149, 0.9635], ["O", 0.9072, 0.3833, 0.8465], ["Ti", 0.471, 0.161, 0.9343], ["O", 0.3503, 0.636, 0.9617], ["Hf", 0.1629, 0.1827, 0.9371], ["O", 0.6479, 0.8514, 0.9621], ["O", 0.6467, 0.3405, 0.9577], ["Ti", 0.6744, 0.1746, 0.6786], ["O", 0.0453, 0.9777, 0.959], ["Ti", 0.8667, 0.9863, 0.8863], ["Ti", 0.65, 0.635, 0.6735], ["Ti", 0.6087, 0.9543, 0.94], ["O", 0.1591, 0.0251, 0.6992], ["O", 0.2351, 0.1086, 0.9046], ["O", 0.5303, 0.584, 0.9117], ["O", 0.8229, 0.4449, 0.7406], ["Ti", 0.8036, 0.9847, 0.6718], ["O", 0.532, 0.7093, 0.8288], ["Ti", 0.9378, 0.7845, 0.7911], ["O", 0.9949, 0.0299, 0.6514], ["O", 0.843, 0.1205, 0.8622], ["O", 0.1063, 0.7677, 0.9605], ["O", 0.0327, 0.6892, 0.7992], ["Ti", 0.1574, 0.6886, 0.7219], ["O", 0.1365, 0.8238, 0.9042], ["Ti", 0.0224, 0.9233, 0.7231], ["O", 0.5756, 0.714, 0.7649], ["O", 0.6169, 0.4984, 0.7056], ["O", 0.0816, 0.5141, 0.7029], ["O", 0.1975, 0.6308, 0.9117], ["O", 0.3458, 0.7759, 0.7896], ["O", 0.1443, 0.3294, 0.6507], ["O", 0.9401, 0.3631, 0.9061], ["Ti", 0.3589, 0.8488, 0.6687], ["O", 0.2595, 0.3558, 0.9649], ["Hf", 0.1703, 0.1682, 0.6714], ["O", 0.4344, 0.0299, 0.9081], ["Ti", 0.7438, 0.32, 0.8268], ["O", 0.7098, 0.8405, 0.875], ["O", 0.4119, 0.161, 0.8019], ["Ti", 0.2707, 0.4198, 0.8283], ["O", 0.8468, 0.168, 0.6527], ["Ti", 0.9022, 0.2129, 0.9345], ["O", 0.7664, 0.0391, 0.9157], ["O", 0.861, 0.9042, 0.7028], ["Ti", 0.7306, 0.8448, 0.7369], ["Ti", 0.9717, 0.2882, 0.869], ["O", 0.9512, 0.8946, 0.9062], ["O", 0.1161, 0.2648, 0.7041], ["Ti", 0.6254, 0.5678, 0.8253], ["Ti", 0.1336, 0.9637, 0.8822], ["O", 0.6819, 0.0069, 0.6919], ["O", 0.6287, 0.9704, 0.8018], ["O", 0.5344, 0.3363, 0.9098], ["O", 0.9945, 0.4711, 0.6491], ["O", 0.1112, 0.2789, 0.8468], ["O", 0.0366, 0.0615, 0.7469], ["O", 0.3583, 0.7058, 0.6514], ["O", 0.853, 0.7968, 0.7545], ["O", 0.3314, 0.1987, 0.6503], ["O", 0.7425, 0.0034, 0.7488], ["O", 0.6887, 0.8257, 0.6516], ["Ti", 0.9556, 0.3965, 0.7334], ["Ti", 0.9916, 0.8027, 0.9382], ["O", 0.8638, 0.2848, 0.7007], ["O", 0.3815, 0.274, 0.855], ["O", 0.599, 0.7085, 0.7103], ["O", 0.5077, 0.5285, 0.6516], ["Ti", 0.5102, 0.5535, 0.7385], ["Ti", 0.0189, 0.5397, 0.9244], ["O", 0.8191, 0.6899, 0.9603], ["O", 0.9959, 0.2861, 0.7559], ["O", 0.336, 0.1592, 0.9583]]}, "definitions": "The barrier for holes is the channel's valence edge less the insulator's, and that for electrons is the insulator's conduction edge less the channel's. By our own rule, the glass's valence edge passes over one filled level for every 20 anions, which in oxides usually puts it 0.2 to 0.7 eV under the highest, and with nitrogen can put it further. Its conduction edge passes over up to as many empty levels that are spread over fewer than ten atoms.", "run_times": ["r²SCAN and HSE06 on the channel's crystal (4 atoms): 11 s on 16 vCPUs (Intel Xeon).", "melt, quench and vibrations of the glass with PET-MAD, 6 runs (102 atoms): 2,514 to 2,715 s each on 4 vCPUs (AMD EPYC).", "r²SCAN relaxation of the glass in the DFT code, 6 runs (102 atoms): 183 to 696 s each on 16 vCPUs (AMD EPYC, Intel Xeon).", "levels of the glass in the DFT code, once with HSE06 and twice with dielectric-dependent PBE0, 6 runs (102 atoms): 294 to 531 s each on 16 vCPUs (AMD EPYC, Intel Xeon).", "melt and quench of the insulator on the channel with PET-MAD, 10 runs (288 atoms): 670 to 1,831 s each on 16 vCPUs (AMD EPYC, Intel Xeon).", "r²SCAN relaxation of the stack in the DFT code, 10 runs (378 atoms): 423 to 1,673 s each on 16 vCPUs (Intel Xeon)."]}